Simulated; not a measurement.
{"formula": "Ca6AlN5", "space_group": "P6_3/mcm", "property": "relaxed structure and formation energy", "method": {"name": "r²SCAN", "program": "dft", "known_error": "On compounds other than oxides and halides in our tests, it missed measured formation enthalpies by 0.06 eV per atom and volumes by 1.6% on average. Its competing phases and elements may have used any of our builds. Put on one zero, their energies agreed within 0.13 meV per atom in nine of ten, but about one magnetic run in fifty ended in another state."}, "notes": ["The hull is built from a list of measured and predicted phases of these elements, in the same method. Most of those were relaxed by a learned potential and then loosely by DFT, which in a few left the potential's cell as it was.", "A label such as N1 counts that element's sites, in the structure's order.", "The formation energy is relative to fcc Ca, fcc Al and N₂ molecules.", "Our list of phases has no other structure of this formula, so none was compared."], "caution": "Some of these results are doubtful; see the notes after them.", "values": {"formation_energy_eV_per_atom": -1.094, "energy_above_hull_meV_per_atom": 8, "cohesive_energy_eV_per_atom": 4.43, "band_gap_eV": 0.93, "gap_is_direct": false, "least_direct_gap_eV": 1.09, "density_g_per_cm3": 2.71, "volume_Å3_per_atom": 17.26, "magnetic_order": "none", "dimensions_of_bonding": 3, "is_polar": false, "nearest_neighbours_Å": {"Al–N": 1.81, "Ca–N": 2.41}, "neighbours": {"Ca": "5 N (2 at 2.41, 1 at 2.42 and 2 at 2.77 Å) [CaN₅ square pyramid]", "Al": "3 N at 1.81 Å [AlN₃ trigonal plane]", "N1": "6 Ca at 2.41 Å", "N2": "1 Al at 1.81 Å and 6 Ca (2 at 2.42 and 4 at 2.77 Å)"}, "shortest_distances_of_other_pairs_Å": {"Ca–Al": 3.02, "Ca–Ca": 3.07}, "lowest_mixture_of_other_formulas": [{"formula": "Ca3AlN3", "space_group": "P2_1/c", "share_of_atoms": 0.583, "formation_energy_eV_per_atom": -1.209, "structure_is_from": "the Materials Project"}, {"formula": "Ca3N2", "space_group": "Ia-3", "share_of_atoms": 0.417, "formation_energy_eV_per_atom": -0.953, "structure_is_from": "the Materials Project"}], "energy_above_that_mixture_meV_per_atom": 8}, "structure": {"cell": {"a": 6.282, "c": 12.116}, "sites": [["Ca", "12k", 0.4132, 0, 0.1232], ["Al", "2a", 0, 0, 0.25], ["N", "4d", "1/3", "2/3", 0], ["N", "6g", 0.7118, 0, 0.25]], "relaxed_in": "r²SCAN", "before_relaxation": {"source": "a guess, made by putting other elements into another crystal's structure, and relaxing or resizing it with learned potentials", "space_group": "P6_3/mcm", "cell": {"a": 6.281, "c": 12.129}, "sites": [["Ca", "12k", 0.413, 0, 0.1234], ["Al", "2a", 0, 0, 0.25], ["N", "4d", "1/3", "2/3", 0], ["N", "6g", 0.7118, 0, 0.25]]}}, "notes_on_the_results": {"notes": ["A learned potential took the relaxation's first steps, and DFT finished it. Its relaxation looked for no distortion of lower symmetry, except any that an order of spins or orbitals brings. A separate calculation of its harmonic phonons, in the same method, gave an imaginary mode. That may mean that the crystal would distort at 0 K. These values are for the structure as given.", "Through its 5 N, Ca shares a face with 1 Ca, edges with 5 Ca and 1 Al, and corners with 12 Ca (Ca–N–Ca 108 to 159°) and 1 Al. Through its 3 N, Al shares edges with 6 Ca, and corners with 6 Ca.", "The relaxed crystal is itself among the listed phases, one built by analogy with a form of Ca₆GaN₅.", "No moments survive from a start with parallel spins.", "The band gap is indirect, from K to Γ. The least direct gap lies at Γ.", "At its size, the gap in r²SCAN is typically 20 to 40% too narrow, by our tests, and can be under half the real one."]}, "run_times": {"relaxation_and_ground_state": ["The learned potential PET-MAD, first guess at the structure, which DFT may not use (24 atoms): 8 s on 4 vCPUs (AMD EPYC).", "r²SCAN single point, 2 runs (24 atoms): 18 s (108 k-points) and 22 s (32 k-points, spin-polarised) on 4 vCPUs (AMD EPYC).", "r²SCAN relaxation (24 atoms, 32 k-points, 4 steps): 18 s on 4 vCPUs (AMD EPYC).", "r²SCAN single point with band energies (24 atoms, 75 k-points, bands at 57 k-points): 12 s on 16 vCPUs (AMD EPYC).", "r²SCAN single point with band energies (24 atoms, 75 k-points, bands at 6 k-points): 16 s on 4 vCPUs (AMD EPYC).", "Together these used 8.7 vCPU-minutes."]}}